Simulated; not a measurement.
{"material": "amorphous SiO₂/largely crystalline HfO₂ with an oxide layer of 75% Ti and 25% Ga", "family": "dipole layers between amorphous silica and largely crystalline hafnia", "design": {"dopant": "Ga", "codopant": "Ti", "share": 75}, "added_cations_1e14_per_cm2": {"Ga": 1.81, "Ti": 5.44}, "method": "Learned potentials made this structure. NEP89 quenched the two films, and PET-MAD relaxed them, and then, with every mass set to 25 u, melted the middle of the stack at 5000 K, held it at 3200 K for 4.5 ps, cooled it to 1400 K in 9 ps and then to 100 K, and relaxed it. r²SCAN at 500 eV (PAW, Γ point, dipole correction) then relaxed it for up to 12 steps, towards 0.12 eV/Å. Atoms tagged 0 stayed where the potentials put them, and those tagged 2 moved as one body. The undoped stacks' and crystalline oxides' values were calculated beforehand in the DFT code, with the same PAW files. A threshold shift is the vacuum step of a blank, which is the same stack with a layer of HfO₂, less this stack's.", "check_against_measurements": "This method missed its check: for six elements, differences between mean shifts were 0.32 V off, where 0.25 was allowed and predicting no change gives 0.44. That supports a large change's direction, and not its size. The other quantities are unchecked. No measured shift was compared for Ga. Measured with Ti alone, in other stacks: about +0.25 V for 1 nm of its oxide (Maeng et al., Applied Physics Letters 96, 082905, 2010).", "limits": "There is no silicon channel, gate metal or fixed charge, and the layer was put at the interface by hand. The potentials have no explicit long-range electrostatics. PET-MAD's energies favour large dipoles more than r²SCAN's do, so it probably exaggerates differences between layers. The slab's free faces can set its gap. The melt's height is fixed by an assumed volume for each oxide, which the added thickness mostly repeats.", "note": "This is one small glass. Its step scatters from glass to glass by 0.6 to 1.2 V, depending on the layer, so only the mean of many is a prediction. A state's shares are as the DFT code divides it among the atoms, and another division would give other shares.", "zero_of_the_shifts": "The blank only adds HfO₂ to HfO₂, which should shift nothing, yet its vacuum step lies 0.26 ± 0.05 V from that of the stack with no layer, for an unknown cause. So the zero of these shifts is unsure by about that much, and those from the blank were mostly more negative than the measured ones.", "threshold_shift_of_all_cells_V": {"mean": 0.003, "standard_error": 0.065, "cells": 126, "mean_from_the_stack_with_no_layer": 0.259}, "r2SCAN": {"vacuum_step_hafnia_less_silica_eV": -0.957, "slab_gap_eV": 3.268, "highest_filled_state_shares": {"O": 0.94, "Si": 0.0, "Hf": 0.05, "Ti": 0.0, "Ga": 0.0}, "lowest_empty_state_shares": {"O": 0.2, "Si": 0.02, "Hf": 0.0, "Ti": 0.77, "Ga": 0.0}, "threshold_shift_V": -0.703, "largest_force_left_eV_per_angstrom": 0.092, "dopants": {"Ga": {"effective_coordination_number": 3.96, "oxygen_bond_angstrom": 1.858, "share_of_its_oxygens_on_Si": 0.12, "share_of_its_oxygens_on_Hf": 0.62}, "Ti": {"effective_coordination_number": 4.07, "oxygen_bond_angstrom": 1.847, "share_of_its_oxygens_on_Si": 0.5, "share_of_its_oxygens_on_Hf": 0.38}}, "Si_O_Si_bridges": 42, "oxygens_on_one_Si": 12, "O_O_bonds": 0}, "structure_from_the_learned_potentials": {"cell_angstrom": [10.5, 10.5, 29.0], "elements": "O O O O O O Si O O O O Si O Si O O O O O O Si Si O O O Si O O Si Si O O Si O O O Si Si O O O Si O Si O Si O O O O O Si Si Si O O Si Si O Si O Si O Si O O O Si O O O Si O Hf Hf O O Hf O Hf Hf O O Hf O O Hf O O O O O Hf Hf Hf O O O O O O Hf O Hf O O O Hf O Hf O Hf Hf Hf O O Hf O O O O O O Hf O O O O O O O O Hf O O O Hf Hf O O Hf Hf O O O O Ti O Ti O Ga Ti Ti Ti O O O O O Ti O O O O O O Ga", "tags": "01110010100100101010101110010100001011001011010001100111001001001101110112221122112222222111111122212222122211122111112121111222112112212122211111111111111111111111111", "positions_angstrom": [[5.513, 0.102, 5.584], [9.888, 0.699, 10.024], [10.215, 6.552, 12.191], [6.072, 6.859, 10.419], [1.048, 9.253, 6.347], [4.401, 6.578, 8.472], [4.342, 3.395, 9.728], [0.268, 1.223, 5.543], [8.152, 10.15, 11.72], [9.171, 1.807, 7.529], [7.974, 6.078, 5.414], [7.923, 4.523, 13.362], [6.774, 4.021, 6.393], [9.333, 6.546, 8.156], [5.658, 9.821, 12.474], [2.059, 8.61, 8.661], [0.078, 9.478, 12.212], [5.366, 3.629, 8.474], [9.579, 6.657, 9.735], [2.837, 3.448, 9.034], [5.088, 7.683, 9.422], [8.251, 4.642, 6.193], [4.096, 2.015, 10.608], [8.091, 5.308, 14.809], [4.786, 4.53, 10.792], [6.03, 10.327, 8.598], [4.247, 4.987, 6.43], [6.332, 0.293, 10.058], [10.263, 1.562, 8.681], [2.449, 8.883, 10.19], [8.074, 7.434, 7.602], [4.642, 2.486, 6.175], [9.298, 1.867, 5.909], [9.106, 3.44, 5.471], [2.569, 1.466, 15.824], [2.879, 0.58, 6.083], [6.654, 0.23, 11.622], [3.378, 6.172, 13.564], [4.71, 0.629, 8.057], [7.489, 8.835, 5.488], [6.879, 5.176, 12.328], [4.408, 0.924, 6.467], [1.438, 7.759, 10.843], [2.793, 1.402, 11.393], [7.22, 0.104, 7.544], [6.221, 2.039, 13.722], [5.75, 8.758, 8.361], [9.016, 5.047, 7.582], [2.831, 7.26, 6.527], [1.562, 2.633, 11.126], [2.374, 10.432, 10.75], [1.318, 0.357, 6.463], [1.547, 7.996, 7.254], [1.449, 3.66, 9.818], [2.734, 1.507, 12.967], [1.176, 5.151, 10.362], [7.268, 7.373, 6.168], [4.265, 6.544, 6.85], [6.542, 1.767, 12.158], [5.257, 3.793, 6.862], [1.049, 0.831, 8.0], [5.59, 5.748, 11.523], [5.643, 7.14, 6.208], [7.098, 10.354, 5.932], [7.303, 3.2, 14.14], [3.998, 8.451, 10.344], [0.276, 7.023, 7.536], [9.67, 0.156, 11.589], [4.567, 6.498, 12.508], [0.168, 3.098, 9.055], [8.124, 0.929, 5.271], [0.36, 6.517, 10.72], [2.32, 9.988, 20.15], [0.442, 1.898, 23.299], [0.443, 7.152, 23.297], [5.695, 3.051, 23.72], [1.637, 1.699, 19.316], [7.802, 5.98, 19.525], [9.196, 8.302, 23.722], [9.193, 9.737, 22.193], [0.408, 0.067, 19.609], [9.057, 9.934, 20.196], [2.187, 8.3, 23.723], [7.442, 7.154, 23.302], [7.442, 0.648, 21.712], [3.942, 0.648, 21.71], [2.192, 4.486, 22.2], [5.693, 8.302, 23.729], [9.193, 5.86, 23.67], [5.747, 4.884, 20.086], [6.01, 2.088, 19.529], [6.934, 7.897, 14.097], [5.425, 3.638, 18.434], [5.635, 8.995, 18.074], [7.699, 0.971, 19.711], [2.581, 7.333, 19.966], [7.446, 3.374, 21.906], [3.942, 5.899, 21.715], [0.446, 5.891, 21.717], [6.228, 7.393, 19.303], [0.444, 3.365, 21.908], [3.942, 7.15, 23.301], [5.69, 0.61, 23.667], [2.191, 9.735, 22.192], [4.778, 2.58, 14.088], [0.442, 8.615, 21.899], [2.195, 5.858, 23.672], [5.694, 4.491, 22.196], [2.959, 4.111, 15.95], [3.772, 0.773, 19.538], [3.904, 6.464, 15.055], [5.692, 9.739, 22.198], [9.196, 4.489, 22.199], [0.853, 6.594, 19.579], [7.382, 4.728, 17.921], [6.354, 9.328, 16.189], [10.433, 8.286, 16.761], [5.418, 9.969, 19.94], [2.19, 3.047, 23.728], [0.721, 3.526, 17.516], [3.943, 3.373, 21.911], [9.211, 4.454, 20.072], [1.695, 4.707, 19.987], [4.359, 6.525, 19.652], [3.768, 2.45, 18.307], [9.191, 0.608, 23.666], [3.943, 8.622, 21.912], [0.442, 0.641, 21.714], [3.951, 5.103, 18.288], [4.104, 9.522, 14.756], [7.441, 5.9, 21.718], [6.704, 0.684, 14.527], [7.854, 0.34, 16.274], [9.193, 3.05, 23.725], [5.691, 5.86, 23.67], [1.704, 9.018, 15.961], [7.443, 1.904, 23.295], [3.041, 6.079, 16.767], [7.442, 8.622, 21.911], [2.191, 0.605, 23.664], [3.941, 1.9, 23.296], [0.332, 3.3, 19.365], [9.384, 7.05, 19.588], [7.306, 10.386, 18.138], [8.271, 2.283, 16.582], [5.833, 3.379, 16.469], [5.844, 9.321, 14.275], [0.965, 3.12, 14.236], [7.502, 3.853, 16.253], [4.197, 7.542, 17.732], [2.344, 2.793, 17.137], [0.482, 7.906, 13.132], [3.021, 10.173, 16.025], [0.232, 2.967, 12.724], [9.484, 1.721, 19.269], [9.535, 9.999, 16.178], [10.001, 7.691, 14.63], [9.287, 4.106, 12.634], [9.881, 1.408, 12.59], [2.981, 3.016, 14.3], [3.976, 10.251, 17.728], [1.194, 6.536, 17.482], [8.622, 7.337, 16.874], [2.135, 7.207, 13.384], [0.481, 8.934, 18.532], [2.982, 4.598, 13.329], [8.214, 7.161, 15.132]]}, "structure_after_r2SCAN": {"cell_angstrom": [10.5, 10.5, 29.0], "elements": "O O O O O O Si O O O O Si O Si O O O O O O Si Si O O O Si O O Si Si O O Si O O O Si Si O O O Si O Si O Si O O O O O Si Si Si O O Si Si O Si O Si O Si O O O Si O O O Si O Hf Hf O O Hf O Hf Hf O O Hf O O Hf O O O O O Hf Hf Hf O O O O O O Hf O Hf O O O Hf O Hf O Hf Hf Hf O O Hf O O O O O O Hf O O O O O O O O Hf O O O Hf Hf O O Hf Hf O O O O Ti O Ti O Ga Ti Ti Ti O O O O O Ti O O O O O O Ga", "tags": "01110010100100101010101110010100001011001011010001100111001001001101110112221122112222222111111122212222122211122111112121111222112112212122211111111111111111111111111", "positions_angstrom": [[5.513, 0.102, 5.584], [9.912, 0.705, 10.027], [10.239, 6.575, 12.213], [6.112, 6.839, 10.398], [1.048, 9.253, 6.347], [4.401, 6.578, 8.472], [4.352, 3.393, 9.733], [0.268, 1.223, 5.543], [8.211, 10.155, 11.714], [9.171, 1.807, 7.529], [7.974, 6.078, 5.414], [8.044, 4.523, 13.355], [6.774, 4.021, 6.393], [9.333, 6.546, 8.156], [5.762, 9.785, 12.539], [2.059, 8.61, 8.661], [0.148, 9.476, 12.186], [5.366, 3.629, 8.474], [9.591, 6.639, 9.738], [2.837, 3.448, 9.034], [5.109, 7.67, 9.424], [8.251, 4.642, 6.193], [4.119, 2.011, 10.602], [8.222, 5.334, 14.788], [4.838, 4.51, 10.8], [6.03, 10.327, 8.598], [4.247, 4.987, 6.43], [6.333, 0.256, 10.076], [10.263, 1.562, 8.681], [2.47, 8.872, 10.189], [8.074, 7.434, 7.602], [4.642, 2.486, 6.175], [9.298, 1.867, 5.909], [9.106, 3.44, 5.471], [2.743, 1.493, 15.945], [2.879, 0.58, 6.083], [6.702, 0.208, 11.637], [3.484, 6.148, 13.588], [4.71, 0.629, 8.057], [7.489, 8.835, 5.488], [7.013, 5.143, 12.273], [4.408, 0.924, 6.467], [1.458, 7.736, 10.829], [2.833, 1.39, 11.408], [7.22, 0.104, 7.544], [6.334, 2.023, 13.76], [5.75, 8.758, 8.361], [9.016, 5.047, 7.582], [2.831, 7.26, 6.527], [1.597, 2.611, 11.133], [2.413, 10.422, 10.752], [1.318, 0.357, 6.463], [1.547, 7.996, 7.254], [1.454, 3.643, 9.838], [2.781, 1.514, 12.98], [1.179, 5.129, 10.399], [7.268, 7.373, 6.168], [4.265, 6.544, 6.85], [6.584, 1.74, 12.183], [5.257, 3.793, 6.862], [1.049, 0.831, 8.0], [5.684, 5.713, 11.514], [5.643, 7.14, 6.208], [7.098, 10.354, 5.932], [7.391, 3.22, 14.132], [4.013, 8.423, 10.353], [0.276, 7.023, 7.536], [9.728, 0.161, 11.595], [4.698, 6.441, 12.55], [0.177, 3.092, 9.063], [8.124, 0.929, 5.271], [0.367, 6.505, 10.735], [2.538, 10.068, 20.228], [0.674, 1.981, 23.378], [0.674, 7.236, 23.377], [5.927, 3.134, 23.8], [1.86, 1.76, 19.347], [8.029, 6.031, 19.591], [9.428, 8.386, 23.801], [9.425, 9.821, 22.273], [0.629, 0.134, 19.68], [9.283, 10.0, 20.271], [2.419, 8.384, 23.803], [7.674, 7.238, 23.382], [7.674, 0.732, 21.792], [4.174, 0.732, 21.79], [2.424, 4.57, 22.28], [5.925, 8.386, 23.809], [9.425, 5.944, 23.75], [5.965, 4.956, 20.158], [6.276, 2.18, 19.602], [7.185, 7.945, 14.117], [5.66, 3.702, 18.505], [5.872, 9.05, 18.142], [7.922, 1.016, 19.784], [2.808, 7.398, 20.033], [7.678, 3.458, 21.985], [4.174, 5.983, 21.795], [0.677, 5.975, 21.797], [6.452, 7.448, 19.357], [0.676, 3.449, 21.988], [4.174, 7.234, 23.381], [5.921, 0.694, 23.747], [2.423, 9.819, 22.272], [4.877, 2.49, 14.179], [0.674, 8.699, 21.978], [2.427, 5.942, 23.751], [5.926, 4.575, 22.276], [3.127, 4.13, 16.019], [4.001, 0.827, 19.613], [3.998, 6.498, 15.072], [5.924, 9.822, 22.278], [9.428, 4.572, 22.279], [1.077, 6.653, 19.675], [7.589, 4.751, 17.978], [6.6, 9.325, 16.248], [10.648, 8.31, 16.838], [5.67, 10.047, 20.012], [2.422, 3.131, 23.808], [0.924, 3.602, 17.602], [4.175, 3.457, 21.991], [9.437, 4.527, 20.148], [1.926, 4.766, 20.066], [4.578, 6.57, 19.706], [4.01, 2.501, 18.39], [9.423, 0.691, 23.745], [4.175, 8.706, 21.992], [0.674, 0.725, 21.794], [4.177, 5.153, 18.33], [4.315, 9.559, 14.879], [7.673, 5.984, 21.797], [6.884, 0.686, 14.559], [8.058, 0.379, 16.308], [9.425, 3.134, 23.805], [5.922, 5.944, 23.75], [1.942, 9.006, 16.065], [7.675, 1.988, 23.374], [3.238, 6.142, 16.836], [7.674, 8.706, 21.991], [2.423, 0.689, 23.744], [4.173, 1.984, 23.376], [0.547, 3.364, 19.445], [9.595, 7.116, 19.656], [7.505, 10.481, 18.176], [8.474, 2.337, 16.564], [6.021, 3.428, 16.518], [6.043, 9.322, 14.337], [1.079, 3.035, 14.347], [7.684, 3.903, 16.29], [4.413, 7.59, 17.786], [2.548, 2.836, 17.257], [0.593, 7.91, 13.116], [3.229, 10.198, 16.135], [0.373, 2.925, 12.807], [9.695, 1.791, 19.35], [9.722, 10.008, 16.24], [10.219, 7.709, 14.671], [9.439, 4.085, 12.687], [9.971, 1.396, 12.612], [3.094, 2.995, 14.412], [4.212, 10.297, 17.814], [1.402, 6.58, 17.574], [8.859, 7.308, 16.911], [2.244, 7.171, 13.325], [0.682, 9.002, 18.595], [3.079, 4.568, 13.409], [8.432, 7.173, 15.167]]}, "run_times": ["melt and quench of 2 cells with the learned potential PET-MAD, 64 runs (167 atoms): 2,525 to 5,817 s each on 4 vCPUs (AMD EPYC, Intel Xeon).", "r²SCAN relaxation, 128 runs (167 atoms): 104 to 1,191 s each on 16 vCPUs (AMD EPYC, Intel Xeon).", "HSE06 single point, 4 runs (167 atoms): 773 to 1,158 s each on 16 vCPUs (Intel Xeon)."]}